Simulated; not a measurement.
{"step": "PF* → F* + P*", "face": "IrSi(011)", "about": "Part of a network of reactions for the thermal atomic layer deposition of IrSi on itself. The slab was cut from the crystal at rev-vdW-DF2's lattice (a = 5.556, b = 3.295, c = 6.265 Å), and is 7.4 Å thick, with its lowest 50% of atoms held and Si outermost. In rev-vdW-DF2 it had the lowest surface energy, by only 1 to 3%, of 38 endings of 9 low-index faces that aren't polar, each in its smallest cell, at chemical potentials midway between those of the film's equilibria with its two neighbouring solids. In rev-vdW-DF2's tests of this slab with Cl, CO and an adatom, a finer k-mesh than the energies' moved an energy of adsorption by up to 0.03 eV (1.6%), and more held layers by 0.07 eV (4.1%), where the percentages are of those energies' mean size.", "method": "Plane-wave PAW DFT in our DFT code. rev-vdW-DF2 made the structures and vibrations, from starts that learned potentials proposed, and r²SCAN+rVV10, optB88-vdW and RPBE are single points on those structures. optB88-vdW is close kin to rev-vdW-DF2, so their agreement shows little, and RPBE has no dispersion, so it binds large fragments too weakly. A star marks what is adsorbed. Each fragment is alone in its cell on a clean face, where a film that grows is crowded and rough. Energies are electronic, with no zero-point energy unless they say so. The slab is Ir48Si48, with its lowest 48 atoms held, in a cell of 1.57 nm² by 22.5 Å, with a dipole correction. Its k-mesh is 2×2 shifted for structures and 2×2 shifted for energies, which are extrapolated from a Gaussian smearing of 0.2 eV. Each energy had a search for lower electronic states. rev-vdW-DF2's also tested for a magnet, and the other methods have spin only where it found one. Wavenumbers are with the slab held still, so by the reduced mass the stretch of a bond to one of its atoms is too low, by up to about half where that atom is much the lighter. Reactants and products are each at their lowest found, and apart, from runs that aren't among those timed here. Atoms count as bonded within 1.22 times the sum of their covalent radii plus 0.1 Å, and hollows of different stacking aren't told apart.", "search": "The learned potential PET-MAD began 18 scans and 40 guesses with the bonds half made, and refined the lowest, which it also tried at 24 other places. Another learned potential climbed from 32 copies of the lowest tops. DFT tried 2 of the lowest paths, and a lower one may exist. Moves between sites and conformers are taken to be faster than the step. One calculator jumped between all these structures, which is the likely cause of any warning on its trajectory's energy.", "known_errors": ["Against 15 barriers of small molecules on Ru, Rh, Ir and NiAl, derived from measurements (three are those of functionals that match molecular beams, one of them RPBE), the mean absolute error was 0.41 eV (46% of the mean size) in rev-vdW-DF2, 0.50 (55%) in r²SCAN+rVV10, 0.35 (39%) in optB88-vdW and 0.16 (18%) in RPBE. On average rev-vdW-DF2 put the 7 from the gas 0.56 eV (77%) too low, the 5 splittings on the surface 0.29 eV (31%) too low and the 3 recombinations 0.28 eV (22%) too high. In rev-vdW-DF2, 29 differences between them of over 0.2 eV (0.87 on average) were 58% off, and 86% had the right sign. So rev-vdW-DF2 missed our pass mark (0.2 eV and 25%, with differences under 50% off and 85% right in sign). RPBE met it. Trends between faces are barely tested. No measured case had a halogen, a precursor or a large ligand, or was on Mo or a silicide.", "A random 162 steps were searched again on PET-MAD alone, about three times as hard and from another seed. In rev-vdW-DF2 its top was over 0.1 eV lower (about 14% of a typical barrier) in 24, and that much higher in 11. Only 10 of the lower ones were converged saddles that lead to the products, and those were at most 0.5 eV lower.", "As a test of the program alone, VASP made r²SCAN+rVV10 single points on the same structures for 1099 steps of smaller fragments without spin. Its barriers differed from our DFT code's by a mean 0.004 eV (0.6% of their mean size), and by at most 0.03."], "outcome": "The top is a saddle that was converged on DFT's forces, with a negative curvature along its mode. DFT relaxations from its two sides gave the structures before and after it. Those could stop at 0.05 eV/Å, so either may be a shelf and no true minimum.", "top_above_the_reactants_eV": {"rev-vdW-DF2": 0.17, "r²SCAN+rVV10": 0.24, "optB88-vdW": 0.13, "RPBE": 0.24, "range": "0.11 eV, 56% of their mean size (0.11 eV without RPBE)"}, "reaction_energy_eV": {"rev-vdW-DF2": -0.85, "r²SCAN+rVV10": -1.17, "optB88-vdW": -0.77, "RPBE": -0.89, "range": "0.40 eV, 43% of their mean size (0.40 eV without RPBE)", "signs": "agree"}, "rates": {"about": "By transition-state theory, at kT/h over the highest in free energy of the top and the two sides, with no tunnelling, diffusion or count of equivalent paths. Where two fragments meet, a constant is per site, and is to be multiplied by both coverages. The adsorbate's atoms vibrate harmonically on a rigid slab, with imaginary modes and those under 50 cm⁻¹ raised to that, which understates the entropy of what is loosely bound.", "°C": [200, 300, 400], "forward": {"rev-vdW-DF2_zero_point_change_to_the_top_eV": -0.02, "rev-vdW-DF2_prefactor_over_the_top_at_300_°C_per_s": "2.8e+12", "log10_rate_constant_per_s": {"rev-vdW-DF2": [10.8, 11.1, 11.3], "r²SCAN+rVV10": [10.0, 10.5, 10.8], "optB88-vdW": [11.2, 11.4, 11.6], "RPBE": [10.0, 10.5, 10.8], "range": [1.2, 0.9, 0.8], "range_without_RPBE": [1.2, 0.9, 0.8]}}, "backward": {"rev-vdW-DF2_zero_point_change_to_the_top_eV": -0.01, "rev-vdW-DF2_prefactor_over_the_top_at_300_°C_per_s": "2.7e+12", "log10_rate_constant_per_s": {"rev-vdW-DF2": [1.7, 3.5, 4.9], "r²SCAN+rVV10": [-2.5, 0.1, 1.9], "optB88-vdW": [2.9, 4.5, 5.7], "RPBE": [0.4, 2.5, 4.0], "range": [5.4, 4.4, 3.8], "range_without_RPBE": [5.4, 4.4, 3.8]}}}, "in_rev-vdW-DF2": {"apart": {"PF*": "P to 2 Ir and 1 Si", "F*": "F to 1 Si", "P*": "P to 2 Ir and 2 Si"}, "along_the_path": {"before": {"eV_against_the_top_on_the_structures_mesh": -0.06, "parting_F1–P2_Å": 1.65, "bonded": "P to 2 Ir"}, "top": {"eV_against_the_top_on_the_structures_mesh": 0.0, "parting_F1–P2_Å": 1.75, "bonded": "P to 2 Ir"}, "after": {"eV_against_the_top_on_the_structures_mesh": -0.89, "parting_F1–P2_Å": 3.09, "bonded": "F to 1 Si; P to 2 Ir"}}, "at_the_top": {"bonds_to_the_slab_Å": {"P2–Ir(s)": [2.29, 2.31]}, "own_bonds_Å": {"F1–P2": 1.75}, "bader_charge_e": -0.06, "bader_charges_e": {"F1": -0.78, "P2": 0.73}, "work_function_eV": {"clean": 4.95, "with_it": 5.01}, "d_band_centre_of_the_bonded_atoms_when_clean_eV": -2.1, "largest_move_of_a_slab_atom_Å": 0.3, "wavenumbers_cm-1": "91i 115 213 267 359 492", "structure_Å": "F1 0.00 0.00 1.87; P2 1.45 0.83 1.36; Ir(s) 0.72 1.75 -0.60; Ir(s) 2.71 -0.18 -0.30"}}, "run_times": ["a search for a fragment's poses with the learned potential PET-MAD (98 atoms): 159 s on 16 vCPUs (Intel Xeon).", "a search for a step's saddles with the learned potential PET-MAD (98 atoms): 1,151 s on 16 vCPUs (Intel Xeon).", "rev-vdW-DF2 search for a saddle and its ends in our DFT code, with the learned potential PET-MAD choosing the steps (98 atoms): 551 s on 16 vCPUs (AMD EPYC).", "rev-vdW-DF2 relaxation of a slab in our DFT code (96 atoms): 55 s on 16 vCPUs (AMD EPYC).", "rev-vdW-DF2 single point on a slab in our DFT code, with a search for lower electronic states, 3 runs (96 to 98 atoms): 24 to 916 s each on 16 vCPUs (AMD EPYC, Intel Xeon).", "r²SCAN+rVV10 single point on a slab in our DFT code, with a search for lower electronic states, 2 runs (96 to 98 atoms): 126 to 187 s each on 16 vCPUs (AMD EPYC, Intel Xeon).", "optB88-vdW single point on a slab in our DFT code, with a search for lower electronic states, 2 runs (96 to 98 atoms): 24 to 56 s each on 16 vCPUs (AMD EPYC, Intel Xeon).", "RPBE single point on a slab in our DFT code, with a search for lower electronic states, 2 runs (96 to 98 atoms): 22 to 28 s each on 16 vCPUs (AMD EPYC).", "searches for saddles and their ends with a learned potential, and not DFT (98 atoms): 16 s on one shared H100.", "rev-vdW-DF2 force constants of an adsorbate by finite differences in our DFT code (98 atoms): 200 s on 16 vCPUs (AMD EPYC)."]}